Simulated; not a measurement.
{"material": "amorphous SiO₂/largely crystalline HfO₂ with an oxide layer of 50% Be and 50% Mg", "family": "dipole layers between amorphous silica and largely crystalline hafnia", "design": {"dopant": "Mg", "codopant": "Be", "share": 50}, "added_cations_1e14_per_cm2": {"Be": 3.63, "Mg": 3.63}, "method": "Learned potentials made this structure. NEP89 quenched the two films, and PET-MAD relaxed them, and then, with every mass set to 25 u, melted the middle of the stack at 5000 K, held it at 3200 K for 4.5 ps, cooled it to 1400 K in 9 ps and then to 100 K, and relaxed it. r²SCAN at 500 eV (PAW, Γ point, dipole correction) then relaxed it for up to 12 steps, towards 0.12 eV/Å. Atoms tagged 0 stayed where the potentials put them, and those tagged 2 moved as one body. The undoped stacks' and crystalline oxides' values were calculated beforehand in the DFT code, with the same PAW files. A threshold shift is the vacuum step of a blank, which is the same stack with a layer of HfO₂, less this stack's.", "check_against_measurements": "This method missed its check: for six elements, differences between mean shifts were 0.32 V off, where 0.25 was allowed and predicting no change gives 0.44. That supports a large change's direction, and not its size. The other quantities are unchecked. No measured shift was compared for Be.", "limits": "There is no silicon channel, gate metal or fixed charge, and the layer was put at the interface by hand. The potentials have no explicit long-range electrostatics. PET-MAD's energies favour large dipoles more than r²SCAN's do, so it probably exaggerates differences between layers. The slab's free faces can set its gap. The melt's height is fixed by an assumed volume for each oxide, which the added thickness mostly repeats.", "note": "This is one small glass. Its step scatters from glass to glass by 0.6 to 1.2 V, depending on the layer, so only the mean of many is a prediction. A state's shares are as the DFT code divides it among the atoms, and another division would give other shares.", "zero_of_the_shifts": "The blank only adds HfO₂ to HfO₂, which should shift nothing, yet its vacuum step lies 0.26 ± 0.05 V from that of the stack with no layer, for an unknown cause. So the zero of these shifts is unsure by about that much, and those from the blank were mostly more negative than the measured ones. This layer's mean shift is negative from the blank and positive from the stack with no layer, so the calculation doesn't show which way it moves a threshold.", "threshold_shift_of_all_cells_V": {"mean": -0.134, "standard_error": 0.073, "cells": 125, "mean_from_the_stack_with_no_layer": 0.137}, "r2SCAN": {"vacuum_step_hafnia_less_silica_eV": -1.525, "slab_gap_eV": 4.414, "highest_filled_state_shares": {"Si": 0.05, "O": 0.94, "Hf": 0.0, "Be": 0.0, "Mg": 0.01}, "lowest_empty_state_shares": {"Si": 0.01, "O": 0.4, "Hf": 0.58, "Be": 0.0, "Mg": 0.01}, "threshold_shift_V": 0.052, "largest_force_left_eV_per_angstrom": 0.098, "dopants": {"Be": {"effective_coordination_number": 3.32, "oxygen_bond_angstrom": 1.583, "share_of_its_oxygens_on_Si": 0.54, "share_of_its_oxygens_on_Hf": 0.62}, "Mg": {"effective_coordination_number": 4.26, "oxygen_bond_angstrom": 1.997, "share_of_its_oxygens_on_Si": 0.65, "share_of_its_oxygens_on_Hf": 0.41}}, "Si_O_Si_bridges": 39, "oxygens_on_one_Si": 19, "O_O_bonds": 0}, "structure_from_the_learned_potentials": {"cell_angstrom": [10.5, 10.5, 28.0], "elements": "Si Si O O O O O Si O O Si O O O Si O O O Si O O Si Si O O O O Si O O O O Si O Si O Si O Si O O O O O Si O Si Si Si O O Si Si O O O O O O Si O O O O O Si O Si Si O Si O O O O Hf O Hf Hf Hf O O O O O O Hf Hf Hf O O O Hf Hf Hf O O O O O Hf O O O O Hf Hf O O Hf O Hf O O O Hf Hf O O O Hf Hf O O Hf O Hf Hf O Hf O Hf O O O O O O O O O O O O O O O Be O Mg Be Be Be O Mg Mg O O O Mg", "tags": "0001110101000000110010010001101100011110110111111000000001011011000101102221221221121121121221121121222211112222121212121211112221221111111122221111111111111111", "positions_angstrom": [[7.484, 8.54, 6.353], [7.099, 0.85, 6.341], [1.597, 6.34, 6.01], [5.885, 9.651, 13.686], [2.559, 7.437, 12.756], [8.316, 9.301, 11.58], [4.735, 9.194, 9.019], [1.72, 7.814, 11.41], [6.748, 2.186, 5.475], [0.409, 8.606, 12.017], [2.865, 2.581, 6.478], [6.34, 3.605, 7.585], [8.898, 7.745, 6.399], [1.711, 3.65, 6.041], [1.023, 4.974, 6.652], [5.766, 0.5, 7.241], [7.994, 5.589, 14.923], [7.415, 4.318, 12.178], [5.43, 6.338, 6.116], [4.28, 2.982, 5.838], [6.468, 1.436, 12.294], [6.027, 9.98, 8.491], [9.657, 0.68, 8.171], [9.483, 2.646, 11.604], [5.428, 6.012, 7.731], [2.886, 7.628, 7.967], [1.308, 4.886, 8.254], [9.269, 5.942, 14.078], [1.183, 6.468, 10.673], [9.919, 5.189, 6.46], [6.768, 10.418, 9.879], [7.172, 8.528, 15.891], [6.574, 5.019, 8.368], [10.076, 2.051, 8.966], [5.82, 3.424, 6.044], [1.429, 3.121, 10.291], [5.766, 8.992, 15.085], [2.835, 4.455, 13.365], [8.522, 9.221, 16.771], [6.456, 7.503, 5.686], [3.621, 2.0, 12.77], [9.822, 4.624, 9.918], [7.07, 8.876, 7.901], [9.733, 9.264, 15.616], [6.051, 4.754, 11.442], [6.462, 5.076, 9.943], [8.652, 3.484, 12.774], [5.223, 2.294, 12.603], [9.337, 8.108, 11.894], [3.097, 2.569, 8.077], [2.08, 8.963, 5.881], [1.762, 10.338, 6.711], [2.645, 7.499, 6.362], [8.332, 1.097, 7.361], [2.472, 10.2, 8.155], [7.482, 9.965, 5.541], [10.321, 6.966, 8.411], [2.578, 8.708, 10.389], [4.007, 6.961, 5.673], [10.288, 6.191, 9.87], [10.414, 3.155, 15.341], [2.395, 1.121, 5.957], [9.436, 10.06, 9.274], [3.426, 4.575, 9.899], [0.201, 0.15, 7.041], [9.241, 6.435, 7.289], [7.943, 5.784, 7.981], [10.266, 3.076, 10.205], [3.154, 8.936, 8.889], [9.166, 6.984, 10.75], [2.386, 3.823, 9.02], [5.884, 4.93, 5.388], [5.778, 4.173, 20.595], [5.78, 7.674, 20.588], [8.305, 0.68, 20.789], [0.12, 7.824, 18.556], [8.302, 7.678, 20.786], [4.521, 0.673, 22.172], [3.26, 5.975, 17.443], [9.771, 4.176, 22.184], [3.051, 7.67, 20.779], [2.92, 5.924, 15.447], [1.672, 2.503, 18.972], [0.53, 0.686, 20.591], [9.743, 4.673, 13.144], [1.615, 4.345, 17.038], [4.522, 4.171, 22.178], [6.204, 0.555, 18.133], [0.436, 0.675, 18.514], [5.811, 2.425, 22.552], [6.851, 2.37, 18.857], [0.527, 4.174, 20.601], [9.771, 7.677, 22.173], [3.893, 6.33, 13.655], [0.233, 4.272, 18.539], [3.372, 2.419, 22.607], [9.628, 9.664, 18.151], [9.815, 2.295, 18.03], [0.563, 9.428, 22.535], [6.715, 9.347, 18.893], [1.939, 9.424, 21.068], [0.529, 7.672, 20.591], [3.055, 0.677, 20.782], [3.372, 9.421, 22.593], [7.145, 5.873, 18.936], [8.773, 2.826, 16.362], [2.923, 2.444, 17.352], [5.296, 3.157, 14.056], [8.621, 5.932, 22.606], [9.774, 0.678, 22.176], [5.782, 0.684, 20.593], [1.935, 2.424, 21.081], [9.834, 6.016, 19.02], [5.81, 9.425, 22.54], [6.705, 3.326, 16.363], [7.187, 5.926, 21.078], [1.436, 4.358, 14.999], [8.302, 4.177, 20.798], [2.865, 2.856, 15.377], [3.372, 5.926, 22.604], [6.114, 4.216, 18.215], [7.19, 9.428, 21.076], [5.416, 5.962, 17.201], [5.02, 9.801, 16.305], [3.098, 9.577, 17.096], [5.092, 3.448, 11.44], [4.52, 7.671, 22.168], [1.935, 5.921, 21.08], [8.624, 9.427, 22.604], [0.773, 8.192, 15.112], [0.561, 5.928, 22.552], [7.187, 2.428, 21.083], [1.248, 7.626, 16.941], [1.872, 5.895, 18.973], [1.67, 9.439, 18.915], [5.157, 7.441, 14.817], [3.842, 7.866, 17.914], [8.762, 7.585, 17.449], [8.903, 4.544, 17.396], [7.812, 0.335, 16.832], [8.623, 2.426, 22.612], [5.811, 5.925, 22.544], [0.563, 2.423, 22.555], [3.051, 4.173, 20.795], [1.729, 0.742, 17.008], [2.432, 9.19, 15.27], [4.188, 0.955, 17.889], [8.23, 9.914, 10.111], [5.27, 5.879, 12.297], [3.041, 3.601, 11.549], [3.633, 3.0, 14.046], [6.614, 3.206, 14.809], [8.544, 6.049, 18.128], [4.118, 3.998, 18.013], [6.571, 10.111, 12.009], [5.772, 7.585, 18.594], [0.232, 6.169, 14.849], [8.055, 2.828, 14.191], [9.094, 7.397, 13.343], [6.675, 6.579, 15.804]]}, "structure_after_r2SCAN": {"cell_angstrom": [10.5, 10.5, 28.0], "elements": "Si Si O O O O O Si O O Si O O O Si O O O Si O O Si Si O O O O Si O O O O Si O Si O Si O Si O O O O O Si O Si Si Si O O Si Si O O O O O O Si O O O O O Si O Si Si O Si O O O O Hf O Hf Hf Hf O O O O O O Hf Hf Hf O O O Hf Hf Hf O O O O O Hf O O O O Hf Hf O O Hf O Hf O O O Hf Hf O O O Hf Hf O O Hf O Hf Hf O Hf O Hf O O O O O O O O O O O O O O O Be O Mg Be Be Be O Mg Mg O O O Mg", "tags": "0001110101000000110010010001101100011110110111111000000001011011000101102221221221121121121221121121222211112222121212121211112221221111111122221111111111111111", "positions_angstrom": [[7.484, 8.54, 6.353], [7.099, 0.85, 6.341], [1.597, 6.34, 6.01], [6.064, 9.702, 13.677], [2.607, 7.484, 12.796], [8.355, 9.265, 11.557], [4.735, 9.194, 9.019], [1.743, 7.805, 11.426], [6.748, 2.186, 5.475], [0.422, 8.55, 12.051], [2.865, 2.581, 6.478], [6.34, 3.605, 7.585], [8.898, 7.745, 6.399], [1.711, 3.65, 6.041], [1.023, 4.974, 6.652], [5.766, 0.5, 7.241], [8.322, 5.431, 14.977], [7.555, 4.328, 12.178], [5.43, 6.338, 6.116], [4.28, 2.982, 5.838], [6.676, 1.478, 12.211], [6.027, 9.98, 8.491], [9.657, 0.68, 8.171], [9.578, 2.59, 11.569], [5.428, 6.012, 7.731], [2.886, 7.628, 7.967], [1.308, 4.886, 8.254], [9.481, 5.891, 14.006], [1.23, 6.455, 10.679], [9.919, 5.189, 6.46], [6.787, 10.399, 9.873], [7.561, 8.452, 15.722], [6.574, 5.019, 8.368], [10.076, 2.051, 8.966], [5.82, 3.424, 6.044], [1.489, 3.115, 10.273], [6.113, 8.955, 15.037], [3.108, 4.494, 13.298], [8.916, 9.133, 16.632], [6.456, 7.503, 5.686], [3.836, 2.005, 12.73], [9.871, 4.609, 9.916], [7.07, 8.876, 7.901], [10.152, 9.104, 15.491], [6.211, 4.789, 11.437], [6.563, 5.112, 9.936], [8.801, 3.464, 12.724], [5.43, 2.321, 12.545], [9.348, 8.059, 11.895], [3.097, 2.569, 8.077], [2.08, 8.963, 5.881], [1.762, 10.338, 6.711], [2.645, 7.499, 6.362], [8.332, 1.097, 7.361], [2.472, 10.2, 8.155], [7.482, 9.965, 5.541], [10.321, 6.966, 8.411], [2.583, 8.713, 10.399], [4.007, 6.961, 5.673], [10.332, 6.176, 9.862], [10.691, 3.193, 15.194], [2.395, 1.121, 5.957], [9.448, 10.043, 9.255], [3.49, 4.572, 9.851], [0.201, 0.15, 7.041], [9.241, 6.435, 7.289], [7.943, 5.784, 7.981], [10.329, 3.065, 10.186], [3.154, 8.936, 8.889], [9.204, 6.967, 10.722], [2.413, 3.833, 9.005], [5.884, 4.93, 5.388], [6.131, 4.133, 20.505], [6.134, 7.634, 20.499], [8.659, 0.64, 20.699], [0.471, 7.771, 18.462], [8.656, 7.638, 20.696], [4.875, 0.633, 22.082], [3.551, 6.0, 17.363], [10.124, 4.136, 22.094], [3.405, 7.63, 20.69], [3.175, 5.989, 15.354], [2.006, 2.479, 18.881], [0.884, 0.646, 20.501], [9.902, 4.657, 13.015], [1.908, 4.354, 16.95], [4.876, 4.132, 22.088], [6.604, 0.512, 17.986], [0.786, 0.65, 18.41], [6.165, 2.386, 22.462], [7.21, 2.334, 18.769], [0.88, 4.134, 20.511], [10.125, 7.637, 22.083], [4.095, 6.419, 13.591], [0.558, 4.238, 18.465], [3.725, 2.379, 22.517], [10.027, 9.62, 18.002], [10.172, 2.255, 17.864], [0.916, 9.388, 22.445], [7.07, 9.326, 18.808], [2.293, 9.384, 20.978], [0.882, 7.632, 20.501], [3.409, 0.637, 20.692], [3.726, 9.382, 22.503], [7.481, 5.83, 18.845], [9.077, 2.887, 16.257], [3.256, 2.45, 17.264], [5.536, 3.162, 14.007], [8.975, 5.892, 22.516], [10.128, 0.638, 22.086], [6.135, 0.644, 20.503], [2.289, 2.384, 20.991], [10.17, 5.985, 18.962], [6.164, 9.385, 22.45], [6.971, 3.257, 16.319], [7.541, 5.886, 20.988], [1.719, 4.369, 14.927], [8.656, 4.137, 20.708], [3.137, 2.876, 15.302], [3.726, 5.886, 22.514], [6.41, 4.176, 18.17], [7.543, 9.388, 20.986], [5.718, 5.94, 17.132], [5.468, 9.74, 16.333], [3.515, 9.625, 17.092], [5.244, 3.494, 11.41], [4.873, 7.631, 22.078], [2.288, 5.881, 20.99], [8.977, 9.387, 22.514], [1.242, 8.093, 15.026], [0.915, 5.888, 22.462], [7.541, 2.388, 20.993], [1.572, 7.425, 16.86], [2.218, 5.851, 18.908], [2.033, 9.406, 18.812], [5.462, 7.426, 14.75], [4.176, 7.856, 17.868], [9.096, 7.544, 17.384], [9.24, 4.528, 17.35], [8.188, 0.224, 16.7], [8.977, 2.386, 22.522], [6.164, 5.885, 22.454], [0.917, 2.383, 22.465], [3.405, 4.133, 20.705], [2.104, 0.726, 16.93], [2.878, 9.118, 15.304], [4.567, 0.995, 17.764], [8.251, 9.872, 10.091], [5.459, 5.96, 12.247], [3.198, 3.58, 11.496], [3.887, 3.035, 13.984], [6.852, 3.138, 14.775], [8.884, 6.011, 18.061], [4.419, 3.999, 17.939], [6.66, 10.142, 11.965], [6.123, 7.562, 18.509], [0.493, 6.158, 14.652], [8.271, 2.777, 14.134], [9.037, 7.284, 13.287], [6.971, 6.512, 15.71]]}, "run_times": ["melt and quench of 2 cells with the learned potential PET-MAD, 64 runs (160 atoms): 2,148 to 7,943 s each on 4 vCPUs (AMD EPYC, Intel Xeon).", "r²SCAN relaxation, 126 runs (160 atoms): 101 to 791 s each on 16 vCPUs (AMD EPYC, Intel Xeon).", "HSE06 single point, 4 runs (160 atoms): 426 to 880 s each on 16 vCPUs (AMD EPYC, Intel Xeon)."]}